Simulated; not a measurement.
{"formula": "C10H10ClNO4", "space_group": "P2_1/m", "property": "orbital make-up of the electronic states", "method": {"name": "r²SCAN+rVV10, with Löwdin's projections of the states", "program": "our DFT code", "known_error": "In our tests on 61 crystals, our DFT code and VASP agreed within 0.05 eV on a centre and 1 point on a share nine times in ten, but another choice of orbitals often changes a share by 10 to 60% of itself, and typically moves a centre by 0.1 eV, or by 0.3 for an early metal's d and 0.7 for a metal's p."}, "notes": ["Our DFT code projects the states on free atoms' orbitals, made orthogonal by Löwdin's method, and our own script averages over energy, so counts and shares are approximate.", "A shell's centre is the mean energy of the middle 80% of its filled states, over all its element's atoms, and its marks are the means around their 10% and 90% points. Its count includes its share of the bonds, so a formally empty shell has one too.", "What a shell has below the lowest energy that is counted, as in the 2s bands of N, O and F, is left out, so its count can be short.", "Energies are from the valence-band top, and states are counted down to −12 eV. A shell may have gaps between its marks, so its centre is a mean and needn't be a level. Weight in a distant band can pull a mark far out, and the centre too.", "The shares of the highest filled and the lowest empty state are means over any states that are degenerate with them. Those within 0.3 eV can differ, since a flatter band nearby can outweigh that state.", "The rest of the states lies in shells that aren't named, such as most elements' outer s, or in no orbital, as between the atoms.", "The remaining notes are on the crystal's structure and ground state.", "In a crystal of molecules, the gap in r²SCAN+rVV10 was typically 35 to 45% narrower than by G₀W₀ in our tests."], "structure": {"cell": {"a": 3.747, "b": 9.277, "c": 14.261, "beta": 90.45}, "sites": [["C", "2e", 0.0415, 0.25, 0.2189], ["C", "2e", 0.7617, 0.25, 0.0406], ["C", "4f", 0.0302, 0.6195, 0.8247], ["C", "4f", 0.1728, 0.6195, 0.9149], ["C", "4f", 0.1954, 0.1777, 0.5645], ["C", "4f", 0.3786, 0.0754, 0.6289], ["H", "2e", -0.0158, 0.25, 0.3615], ["H", "2e", 0.5683, 0.25, 0.7009], ["H", "4f", 0.0295, 0.0186, 0.2104], ["H", "4f", 0.0376, 0.1235, 0.5109], ["H", "4f", 0.232, 0.5185, 0.9495], ["H", "4f", 0.3469, 0.1599, 0.3294], ["O", "4f", 0.344, 0.5561, 0.6122], ["O", "4f", 0.4359, 0.6214, 0.3012], ["N", "2e", 0.187, 0.25, 0.3139], ["Cl", "2e", 0.6011, 0.25, 0.9259]], "relaxed_in": "r²SCAN+rVV10", "starting_structure": "a measured one from the Crystallography Open Database"}, "values": {"filled_shells": {"C 2p": {"electrons_per_atom": 2.6, "centre_eV": -4.56, "lower_mark_eV": -9.2, "upper_mark_eV": -0.6}, "H 1s": {"electrons_per_atom": 0.6, "centre_eV": -6.05, "lower_mark_eV": -9.5, "upper_mark_eV": -2.9}, "O 2p": {"electrons_per_atom": 4.7, "centre_eV": -3.1, "lower_mark_eV": -7.7, "upper_mark_eV": -0.6}, "N 2p": {"electrons_per_atom": 3.9, "centre_eV": -7.27, "lower_mark_eV": -9.1, "upper_mark_eV": -3.8}, "Cl 3p": {"electrons_per_atom": 5.1, "centre_eV": -2.55, "lower_mark_eV": -5.9, "upper_mark_eV": -0.6}}, "shares_within_0.3_eV_of_the_valence_band_top_percent": {"C 2p": 73, "Cl 3p": 19, "O 2p": 5, "H 1s": 1, "N 2p": 1, "the rest": 1}, "shares_within_0.3_eV_of_the_conduction_band_bottom_percent": {"C 2p": 69, "O 2p": 28, "the rest": 3}, "shares_of_the_highest_filled_state_percent": {"C 2p": 67, "Cl 3p": 25, "O 2p": 5, "N 2p": 1, "H 1s": 1, "the rest": 1}, "shares_of_the_lowest_empty_state_percent": {"C 2p": 68, "O 2p": 29, "the rest": 3}}, "ground_state": {"method": "r²SCAN+rVV10", "program": "our DFT code", "energy_above_hull_meV_per_atom": 229, "magnetic_order": "none"}, "notes_on_the_results": {"notes": ["The remaining notes are on the crystal's structure and ground state.", "Its volume ends 6% smaller than in the measured structure from which it began. The calculation leaves out thermal and zero-point expansion."]}, "run_times": {"this_property": ["Our DFT code, r²SCAN+rVV10 single point with density of states (52 atoms, 63 k-points, 360-point k-mesh for the density of states): 89 s on 16 vCPUs (Intel Xeon)."]}}